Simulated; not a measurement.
{"formula": "La2OSeF2", "space_group": "R-3m", "property": "vacancy", "of": {"defect": "O vacancy", "charge": 0}, "method": {"name": "r²SCAN supercell, relaxed in a fixed cell", "program": "dft", "known_error": "In 25 pure metals the vacancy's energy was 0.3 eV from the measured one on average and up to 1.1 eV off, and O's in twelve oxides 0.8 eV and up to 1.9; no alloy or metallic compound was checked, and of magnetic compounds only two oxides, whose O vacancies were 0.3 and 0.9 eV too high."}, "notes": ["It is in a supercell of 84 atoms that repeats every 11.0 Å.", "In the compound the chemical potential of O is at most its element's, and wherever it is lower, the vacancy costs less by as much.", "Only the neutral defect was calculated, though in a crystal with a gap a charged one may cost less.", "The remaining notes are on the crystal's structure and ground state.", "The gap in r²SCAN is typically 20 to 30% too narrow, by our tests."], "caution": "The crystal's structure or ground state is in some doubt; see the notes after the results.", "values": {"formation_energy_with_its_atom_put_in_its_element_eV": 6.62, "the_same_with_no_atom_moved_eV": 6.88, "element_as": "O₂ molecules", "change_of_net_moment_muB": 0.0}, "structure": {"cell": {"a": 4.154, "c": 44.643}, "sites": [["La", "6c", 0, 0, 0.1332], ["La", "6c", 0, 0, 0.2934], ["O", "6c", 0, 0, 0.1862], ["Se", "6c", 0, 0, 0.4207], ["F", "6c", 0, 0, 0.0358], ["F", "6c", 0, 0, 0.348]], "relaxed_in": "r²SCAN", "starting_structure": "a calculated one from the Open Quantum Materials Database"}, "ground_state": {"method": "r²SCAN", "program": "dft", "energy_above_hull_meV_per_atom": 16, "magnetic_order": "none"}, "notes_on_the_results": {"notes": ["Relaxing moves the nearest atoms: 4 La by 0.11 Å outwards on average.", "The crystal's gap in r²SCAN is 3.07 eV, and the vacancy leaves 2.0 electrons in it, about 2.4 eV above the valence band.", "A learned potential (PET-OMat) gave DFT its first guess, and found no other low minimum by pushing the atoms around this vacancy.", "The remaining notes are on the crystal's structure and ground state.", "The crystal lies 16 meV per atom above another structure of this formula, one from OQMD in space group P6_3/m."]}, "run_times": {"this_property": ["The learned potential PET-OMat, relaxations of a supercell with a vacancy (83 atoms, 1 defect position): 26 s on 16 vCPUs (AMD EPYC).", "r²SCAN relaxation in a fixed cell, 2 runs (4 k-points): 33 s (84 atoms, 4 steps) and 63 s (83 atoms, 6 steps) on 16 vCPUs (Intel Xeon).", "r²SCAN single point, 4 runs (83 atoms): from 23 s (4 k-points) to 4.9 min (4 k-points, spin-polarised) on 16 vCPUs (Intel Xeon), summing to 10 min.", "r²SCAN single point, 2 runs (12 atoms): 8 s (28 k-points) and 23 s (126 k-points) on 4 vCPUs (Intel Xeon).", "Together these used 3.3 vCPU-hours.", "Its runs, timed or not, include those on the perfect crystal, but not any shared ones behind its element's energy."]}}